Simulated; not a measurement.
{"formula": "Mn3Al2Si3O12", "space_group": "Ia-3d", "property": "the elastic constants, and the bulk, shear and Young's moduli", "method": {"name": "small strains, starting from the crystal as relaxed in SCAN", "program": "VASP 6.6.1", "run_in": "SCAN", "as_run": ["VASP strained the relaxed crystal, in SCAN."], "in_general": "The cell is strained slightly along each independent direction, its atoms are relaxed, and the elastic constants are read from the stresses, in the ground state's own method and magnetic order. The moduli are Hill's means for a dense polycrystal at 0 K. They say how a perfect crystal gives at first, and nothing of when it yields or breaks. Our DFT code, VASP or ABINIT gives the forces and stresses, and our own scripts fit the constants to them. Outside our DFT code they also relax the atoms, and they correct VASP's stress for its cutoff."}, "notes": ["VASP strained the relaxed crystal, in SCAN."], "structure": {"cell": {"a": 11.587}, "sites": [["Mn", "24c", 0.125, 0, 0.25], ["Al", "16a", 0, 0, 0], ["Si", "24d", 0.375, 0, 0.25], ["O", "96h", 0.0349, 0.0477, 0.6522]], "relaxed_in": "SCAN", "starting_structure": "a measured one from the Crystallography Open Database"}, "values": {"bulk_modulus_in_GPa": 178, "shear_modulus_in_GPa": 94, "Young's_modulus_in_GPa": 240}, "notes_on_the_results": {"notes": ["Elastic constants in GPa (atoms relaxed under strains of about 1%, averaged over magnetic domains): C₁₁ = 308, C₁₂ = 113, C₄₄ = 91.9.", "A polycrystal, by Hill's mean: bulk modulus 178 GPa, shear modulus 94.1 GPa, Young's modulus 240 GPa, Poisson's ratio 0.28."]}, "run_times": {"this_calculation": ["The learned potential PET-OMat, finite-difference Hessian to precondition DFT's relaxation, 5 runs (80 atoms): 18 to 31 s each on 4 vCPUs (Intel Xeon), summing to 2.1 min.", "VASP, SCAN relaxation in a fixed cell for the elastic constants, 5 runs (80 atoms, 3×3×3 k-mesh, spin-polarised): from 63 min (2 steps) to 9.9 h (15 steps) on 32 vCPUs, summing to 19 h.", "Together these used 596 vCPU-hours."]}}